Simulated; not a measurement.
{"film": "amorphous InGaZnO₄ (cooled at 3 K/ps)", "defect": "one H in an oxygen vacancy", "series": "Single H atoms in oxygen vacancies in amorphous InGaZnO₄ (cooled at 3 K/ps), from site to site", "method": "Plane-wave PAW DFT in our DFT code, at the one k-point (¼, ¼, ¼) and at the film's own fixed lattice. r²SCAN found the structures, with the middle of a smooth cutoff at 330 eV in the searches and then at 540 eV. HSE06, DD-PBE0 and HISS are single points at those structures, at 510 eV. DD-PBE0 has 1/ε∞ = 0.275 of exact exchange, by the film's calculated ε∞, and HISS is a double range-separated hybrid. An even number of electrons was relaxed without spin, and then tested for a lower magnetic state in r²SCAN, but in the hybrids only at saddles with a narrow gap. \"HSE06, relaxed\" is no single point, but has each structure converged again in HSE06. At each charge DFT relaxed starting structures about the site, and for a full shell that stayed there a learned potential proposed more. The lowest form at the site was taken, which needn't be the lowest in the cell. Where hops were searched, it then settled, step by step, into any lower minimum that it reaches with its electrons kept, either over less than 0.2 eV or, if that minimum is no hop away, by a way no higher than its lowest hop. Values are for the settled form unless they say otherwise. Only forms with the H on metal were searched, and a hydroxyl beside trapped electrons may lie lower. Further electrons count as the defect's if a metal within 4.2 Å of the H has a good share of them, so their trap may be a new bond beside it. Some starts at −1 moved metals or an O by 1 to 3 Å to make room for one, and how fast such a form arises is unknown. The learned potential followed up only the first round of those starts, and only where that gave a new or lower form. A formation energy has the Fermi level at the conduction edge, counts O from ½O₂ and H from ½H₂ at rest, and has Kumagai and Oba's correction for a charge's images. A level (q/q′) is the Fermi level at which those charges tie. Levels are counted from the same method's conduction edge in the perfect cell, with its atoms at rest, so a negative one is in the gap and a positive one in the band. That edge is at Γ, from a 2×2×2 mesh. Electrons that spread over more than a quarter of the atoms are the band's, and give no value. Atoms' shares and charges, lengths and harmonic wavenumbers are r²SCAN's. A free energy adds the ideal gas and three modes for each atom that comes or goes, and no other change in the film's vibrations or edges. To see whether the glass itself had relaxed, each full shell's form was undone, with any missing O put back in the best of up to 25 holes. A form one hop away wasn't, and may include such a gain. It's the end of one of the lowest few hops, and others may end lower. In, Ga and Zn count as bonded to O within 2.65, 2.35 and 2.5 Å, and to H within 2.45, 2.2 and 2.25. A bond to O is broken or made if it passes that by 0.15 Å on both sides. Coordinates are in Å from the O, the vacant site, the H or the middle of two H.", "film's_making": "The film is modelled by 8 cubic, periodic and stoichiometric cells of 168 atoms, with no surface and no hydrogen of their own. A learned potential cooled each from a melt, at 3 K/ps from 1,900 to 700 K, at no pressure. r²SCAN relaxed the cells to zero pressure, though a cube keeps a shear stress of about 1 GPa, and aged them: it put a vacancy (neutral, and +2) or a proton at each O, or a hydride beside each metal atom, relaxed, undid that and relaxed again, and kept any form that was over 0.04 eV lower with no O–O or metal–metal bond. A wider search can still find lower ones. A sputtered or ALD film isn't made so, and its structure may differ.", "known_errors": "At 34 sites r²SCAN's search was repeated with twice the effort and another seed. Of their 60 forms, 49 kept their energy within 0.05 eV. Seven came out lower, by up to 0.4 eV (about 30% of r²SCAN's gap), and four higher, by up to 0.75. Forms in five compositions were relaxed again in cells eight times as large, in r²SCAN at the lower cutoff and with no new search. Some bare vacancies then gave their electrons to the band, and fell by 0.4 to 1.5 eV (30% of r²SCAN's gap or more), so the small cell can hold forms that a film wouldn't. They were all three neutral ones whose filled level lay within 0.3 eV of the conduction edge, three of 13 from there to 0.7, and seven of nine at +1 within 0.6, but none of 13 deeper forms. With electrons kept at the defect, 39 levels moved by 0.05 eV (root mean square; 4% of that gap), and 81 formation energies by 0.06, but 20 others, in which more than five atoms move over 0.5 Å, by 0.18 (15%). At the same structures, 16 r²SCAN levels differed in VASP by 0.04 eV, and 40 formation energies by 0.07 (root mean squares; 3 and 5% of the gap). From each method's conduction edge, 29 levels lay on average 0.57 eV higher in r²SCAN than in the RPA with G₀W₀'s edge, and 0.40 higher in HSE06 (19 and 14% of G₀W₀'s gap). DD-PBE0's and HISS's differed from the RPA's by 2 and 5% of it (root mean squares), though their gaps are 17% wider. Those tests were made before starts that rearrange the film were added at −1. With about twice the starts, that form's energy then stayed within 0.05 eV at 11 of 16 sites, fell at two, by up to 0.7 eV (about half of r²SCAN's gap), and rose at three, by up to 0.5. In cells eight times as large, 20 forms with two electrons trapped beside one H were relaxed again too. Five of the nine whose filled level lay over r²SCAN's conduction edge or within 0.3 eV of it gave them to the band, but none of 11 deeper ones. With their electrons kept, their levels moved by 0.05 eV (root mean square; 3% of r²SCAN's gap). ", "lab_check": "We found no measured thermodynamic level or formation energy of this defect in an amorphous film, so those and their trends with composition are unchecked. In crystalline ZnO, r²SCAN makes H on an O site a shallow donor, as is observed. Five of hydrogen's harmonic wavenumbers in crystalline ZnO and In₂O₃ were 5.3% from measured ones in r²SCAN (root mean square, with the stretches' anharmonicity taken out), which just misses our bar of 5%. This defect's two were 8% low and 5% high. HSE06's gap of amorphous InGaZnO₄ is 21% under measured ones, and DD-PBE0's and HISS's are 8 to 9% over.", "cell": {"atoms": "In24 Ga24 Zn24 O96", "side_Å": 12.95, "film's_density_g/cm³": 5.88}, "site": "cell 2, site 92 (In2Zn), an O that was chosen at random, apart from its cell's others", "that_O_in_the_perfect_film": {"its_metals_(and_how_many_O_each_has)": "Zn at 1.99 Å (4 O), In at 2.03 Å (4 O), In at 2.05 Å (6 O)", "Bader_charge_e": -1.27, "electron's_potential_energy_over_the_mean_at_O_eV": 0.47, "atoms_within_3.5_Å_xyz": "O 0.00 0.00 0.00; Zn -0.22 1.97 0.23; In 0.20 -0.74 -1.88; In -1.12 -0.53 1.63; O 0.11 1.66 2.16; O 1.20 1.09 -2.21; O -2.45 -1.74 0.43; Ga 2.47 1.50 -0.95; O -2.74 0.89 1.15; O 3.15 0.18 0.25; O 0.40 -1.04 3.00; O 1.97 -1.80 -1.78; O -1.73 2.71 -0.75; O 1.59 2.93 -0.07; Zn 1.48 0.58 2.95; Ga 3.00 -1.65 -0.29"}, "cell's_gap_eV": {"r²SCAN": 1.56, "HSE06": 2.73, "DD-PBE0": 3.67, "HISS": 3.66, "HSE06, relaxed": 2.78}, "calculated_static_permittivity_in_the_correction": 12.8, "charges": [{"charge": "+1", "starting_structures": "28", "hydrogen_is": "H on metal", "hydrogen": [{"nearest_O_Å": 2.673, "its_metals": "In at 1.83 Å (3 O), In at 1.97 Å (5 O)", "Bader_charge_e": -0.43}], "from_the_chosen_site_Å": 0.89, "film's_change": {"furthest_move": "Zn by 1.25 Å", "move_over_0.5_Å": "1 Zn, 1 In, 3 O and 1 Ga", "bonds_broken": "1 Ga–O and 2 Zn–O", "bonds_made": "1 In–O, 1 Ga–O and 2 Zn–O"}, "atoms_within_3.5_Å_xyz": "H 0.00 0.00 0.00; In -0.14 -0.75 -1.66; In -1.27 0.38 1.47; O 0.58 1.88 -1.81; O -2.60 -0.68 0.15; O 0.26 -0.22 2.78; O 1.89 -0.97 -1.97; O 0.00 2.34 1.71; Zn -0.27 2.91 -0.17; O -0.95 -2.68 -0.89; Ga 2.94 -0.89 -0.49; O 3.07 0.96 0.00; Zn 1.41 -1.67 2.54; Zn 1.35 1.39 2.80; O 2.63 -1.95 0.93; Ga 2.28 2.27 -1.17; Ga -2.36 -2.51 0.31; O -2.78 1.83 0.99", "H's_wavenumbers_cm⁻¹": [1510, 897, 535], "formation_energy_eV": {"r²SCAN": 2.72, "HSE06": 2.86, "DD-PBE0": 3.31, "HISS": 3.63, "HSE06, relaxed": 2.9}, "of_which_the_images'_correction_in_r²SCAN_eV": 0.13, "a_lower_form_one_hop_away": {"hop": "from H on metal to a hydroxyl", "barrier_in_r²SCAN_eV": 1.11, "formation_energy_eV": {"r²SCAN": 2.27, "HSE06": 2.31, "DD-PBE0": 2.76, "HISS": 3.12, "HSE06, relaxed": 2.34}}, "to_add_for_a_free_energy_eV": {"note": "Those two gases can't be in equilibrium together. In H₂, water sets a far lower potential for O, which wasn't calculated."}}, {"charge": "0", "starting_structures": "10, of which 9 gave electrons to the conduction band", "hydrogen_is": "H on metal", "hydrogen": [{"nearest_O_Å": 2.581, "its_metals": "In at 1.83 Å (5 O), Zn at 1.90 Å (3 O)", "Bader_charge_e": -0.42}], "trapped_electrons": {"of_the_highest_filled_level": "In with 4 O has 20% (and gains 0.36 e), In with 5 O has 13% (and gains 0.20 e)", "closest_of_those_metals": "In–In at 2.94 Å, against 3.34 in the perfect film"}, "from_the_chosen_site_Å": 0.27, "film's_change": {"furthest_move": "In by 1.19 Å", "move_over_0.5_Å": "2 In and 1 O", "bonds_broken": "2 In–O", "bonds_made": "2 In–O"}, "trapped_electrons'_Kohn–Sham_level_eV": {"r²SCAN": -0.32, "HSE06": -0.86, "DD-PBE0": -1.7, "HISS": -1.37, "HSE06, relaxed": -1.06}, "formation_energy_eV": {"r²SCAN": 4.56, "HSE06": 4.57, "DD-PBE0": 4.64, "HISS": 5.08, "HSE06, relaxed": 4.54}}, {"charge": "−1", "starting_structures": "113, of which 51 gave electrons to the conduction band, 4 trapped their charge elsewhere in the film and 7 went to another place or bonding", "hydrogen_is": "H on metal", "hydrogen": [{"nearest_O_Å": 2.463, "its_metals": "In at 1.80 Å (5 O), Zn at 1.94 Å (4 O)", "Bader_charge_e": -0.41}], "trapped_electrons": {"of_the_highest_filled_level": "In with 3 O has 19% (and gains 0.61 e), In with 4 O has 15% (and gains 0.49 e)", "closest_of_those_metals": "In–In at 2.73 Å, against 3.34 in the perfect film"}, "from_the_chosen_site_Å": 0.23, "film's_change": {"furthest_move": "O by 1.63 Å", "move_over_0.5_Å": "2 O and 2 In", "bonds_broken": "3 In–O", "bonds_made": "2 In–O and 1 Zn–O"}, "atoms_within_3.5_Å_xyz": "H 0.00 0.00 0.00; In -0.87 -0.35 1.54; Zn 0.05 1.94 -0.09; O 1.03 1.25 -1.86; O 0.39 1.67 1.95; O -2.32 -1.64 0.56; O -2.55 0.99 1.11; O 0.60 -0.95 2.95; Ga 2.63 1.60 -1.04; O -1.54 2.78 -0.84; O 3.28 0.27 0.20; O 2.20 -1.64 -1.93; Ga -3.39 -0.26 -0.04; Zn 1.72 0.66 2.90; Ga 3.10 -1.56 -0.36", "H's_wavenumbers_cm⁻¹": [1558, 795, 540], "trapped_electrons'_Kohn–Sham_level_eV": {"r²SCAN": -0.63, "HSE06": -1.31, "DD-PBE0": -2.16, "HISS": -1.87, "HSE06, relaxed": -1.41}, "formation_energy_eV": {"r²SCAN": 4.47, "HSE06": 4.1, "DD-PBE0": 3.74, "HISS": 4.11, "HSE06, relaxed": 4.06}, "of_which_the_images'_correction_in_r²SCAN_eV": 0.08, "to_add_for_a_free_energy_eV": {"for its H, against 0.05 bar of H₂": {"100 °C": 0.29}, "note": "Those two gases can't be in equilibrium together. In H₂, water sets a far lower potential for O, which wasn't calculated."}}], "level_(+1/−1)_from_the_conduction_edge_eV": {"r²SCAN": 0.87, "HSE06": 0.62, "DD-PBE0": 0.22, "HISS": 0.24, "HSE06, relaxed": 0.58}, "that_level_with_the_lower_forms_one_hop_away_eV": {"r²SCAN": 1.1, "HSE06": 0.9, "DD-PBE0": 0.49, "HISS": 0.5, "HSE06, relaxed": 0.86}, "stable_charge_at_the_conduction_edge,_before_any_hop": {"r²SCAN": "+1", "HSE06": "+1", "DD-PBE0": "+1", "HISS": "+1", "HSE06, relaxed": "+1"}, "those_methods_agree_on_it": true, "formation_energy_of_this_site's_vacancy_with_no_H,_before_any_settling_elsewhere,_by_charge_eV": {"+2": {"r²SCAN": 3.29, "HSE06": 3.62, "DD-PBE0": 4.47, "HISS": 4.76, "HSE06, relaxed": 3.67}, "0": {"r²SCAN": 2.86, "HSE06": 2.74, "DD-PBE0": 2.82, "HISS": 3.3, "HSE06, relaxed": 2.74}}, "energy_of_filling_it_from_H₂,_for_each_H,_with_electrons_at_the_conduction_edge_eV": {"from charge 0 to +1": {"r²SCAN": -0.14, "HSE06": 0.13, "DD-PBE0": 0.49, "HISS": 0.33, "HSE06, relaxed": 0.16}, "from charge +2 to +1": {"r²SCAN": -0.57, "HSE06": -0.76, "DD-PBE0": -1.16, "HISS": -1.13, "HSE06, relaxed": -0.78}}, "notes": ["At charge 0, in r²SCAN, the highest filled level lies over the conduction edge or within 0.6 eV of it, so in a larger cell the band may take its electrons.", "At charge 0, the program warns of unconfirmed_state in HSE06 and DD-PBE0."], "note_on_the_runs": "A run of rough relaxations has up to four, with the time of all and the steps of the longest.", "run_times": ["rough r²SCAN relaxations of a search, in our DFT code, 21 runs (168 atoms): 48 to 554 s each on 8 vCPUs (AMD EPYC, Intel Xeon).", "relaxations with a learned potential, and not DFT, 2 runs (168 atoms): 6 to 8 s each on one shared H100.", "rough r²SCAN relaxations of a search, in our DFT code, 60 runs (168 atoms): 137 to 3,226 s each on 4 vCPUs (AMD EPYC, AMD EPYC 9755, Intel Xeon).", "r²SCAN relaxation and single point, in our DFT code, 6 runs (168 atoms): 199 to 1,366 s each on 8 vCPUs (AMD EPYC, AMD EPYC 9755, Intel Xeon).", "single points in HSE06, DD-PBE0, HISS, with the search for lower states, in our DFT code, 3 runs (168 atoms): 43 to 246 s each on one H100.", "HSE06 relaxation and single point, in our DFT code, 3 runs (168 atoms): 23 to 90 s each on one H100.", "single points in HSE06, DD-PBE0, HISS, with the search for lower states, in our DFT code, 2 runs (168 atoms): 37 to 41 s each on one H200.", "HSE06 relaxation and single point, in our DFT code, 2 runs (168 atoms): 24 to 25 s each on one H200.", "r²SCAN force constants by finite differences, in our DFT code, 3 runs (168 atoms): 221 to 342 s each on 8 vCPUs (AMD EPYC, AMD EPYC 9755).", "the molecule O₂ in each method, in our DFT code (2 atoms): 256 s on 8 vCPUs (AMD EPYC).", "the molecule H₂ in each method, in our DFT code (2 atoms): 149 s on 8 vCPUs (AMD EPYC).", "single points in r²SCAN, HSE06, DD-PBE0, HISS, with the search for lower states, in our DFT code (168 atoms): 119 s on one H200.", "single points in HSE06, with the search for lower states, in our DFT code (168 atoms): 41 s on one H200."]}